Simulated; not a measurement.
{"material": "Sb(0001) on BAs(110) (zinc blende structure)", "family": "metal films on covalent crystals", "design": {"metal": "Sb(0001)", "substrate": "BAs(110)"}, "interface": "Sb(0001) on BAs(110) (zinc blende structure)", "metal_structure": "α-arsenic", "model": "A clean film on a clean face, at 0 K. It is strained to a common cell with at least six of its atoms to a layer, and never to a smaller one or a multiple of that, even where the two lattices match, so it usually meets the face at many different sites. The work of adhesion is the work to part them, or twice the metal's surface energy if that is less. The contact angle follows from it by the Young–Dupré equation.", "method": "r²SCAN+rVV10 with PAW at 450 eV, in the DFT code. The learned potential PET-MAD searched for the face's reconstruction and the film's placing, and DFT relaxed the lowest that it found, with the ceramic's lower half held and the film's outer layers rigid. There is no dipole correction. Each material's crystal and surface energy, and an insulator's band edges, were calculated once beforehand, and aren't among this design's timed runs.", "check_against_measurements": {"summary": "This method failed its check. The work of adhesion was compared with published wetting, mostly read at second hand. Nearly all is of liquid drops, whose works were divided by 0.78, the median ratio of the liquids' measured tensions to the calculated surface energies. On 27 pairs, changes were 0.65 J/m² off, where 0.45 was allowed and predicting none gives 0.61, and the values were 0.7 J/m² too high on average, perhaps because the measured faces were oxidised. Changes of metal on one crystal were 0.44 off, against 0.70, and changes of crystal 0.92, against 0.36. The angle was not scored, and the height and the barrier are unchecked. Only six of the listed crystals were compared, and no film of Sb, Bi or a compound.", "properties": {}}, "work_of_adhesion_J_per_m2": 0.34, "work_to_part_J_per_m2": 0.34, "work_to_part_before_sides_relax_J_per_m2": 1.0, "work_to_part_by_PET_MAD_J_per_m2": 0.18, "given_back_as_sides_relax_J_per_m2": {"film": 0.23, "ceramic": 0.43}, "contact_angle_degrees": 83, "metal_surface_energy_J_per_m2": 0.3, "ceramic_surface_energy_mean_of_both_faces_J_per_m2": 1.72, "first_layer_above_highest_ceramic_atom_angstrom": 2.36, "first_layer_to_nearest_ceramic_atom": {"Sb–As": {"least_angstrom": 2.83, "mean_angstrom": 3.08, "film_atoms": 8, "film_atoms_near_the_least": 5, "near_means_within_angstrom": 0.35}, "Sb–B": {"least_angstrom": 2.36, "mean_angstrom": 3.05, "film_atoms": 8, "film_atoms_near_the_least": 4, "near_means_within_angstrom": 0.35}}, "in_the_top_angstrom_of_a_cell_of_the_bare_face": "1 As and 1 B", "area_angstrom2": 129.0, "film_principal_strains": [0.0244, -0.0299], "angle_as_laid_between_film_shortest_in_plane_bond_and_face_shortest_repeat_degrees": 15.8, "k_mesh": [3, 2, 1], "electron_barrier_with_HSE06_edges_eV": 1.33, "ceramic_HSE06_gap_on_its_mesh_eV": 1.84, "barrier_range_over_the_middle_atoms_eV": 0.27, "barrier_definition": "The bulk's HSE06 conduction edge, lined up on the electrostatic potential at the slab's middle atoms, less the slab's r²SCAN+rVV10 Fermi level. The range is the span of those atoms' line-ups. That span is between single sites of a thin, relaxed slab, and isn't the mean's error. In 173 test designs the innermost atoms alone moved the mean by at most about 0.25 eV.", "bulk_HSE06_and_r2SCAN_edges_seconds_on_16_CPUs": 22, "crystals": ["Sb is indexed in R-3m, with a = 4.328 Å, c = 11.344 Å, as DFT relaxed it. It started from the Crystallography Open Database's entry 9009655, which PET-MAD relaxed first."], "structure_relaxed_by_PET_MAD": {"cell_angstrom": [[-10.128, -4.775, 0.0], [6.752, -9.549, 0.0], [0.0, 0.0, 29.81]], "elements": ["As", "As", "As", "As", "As", "As", "As", "As", "B", "B", "B", "B", "B", "B", "B", "B", "As", "As", "As", "As", "As", "As", "As", "As", "B", "B", "B", "B", "B", "B", "B", "B", "As", "As", "As", "As", "As", "As", "As", "As", "B", "B", "B", "B", "B", "B", "B", "B", "As", "As", "As", "As", "As", "As", "As", "As", "B", "B", "B", "B", "B", "B", "B", "B", "As", "As", "As", "As", "As", "As", "As", "As", "B", "B", "B", "B", "B", "B", "B", "B", "Sb", "Sb", "Sb", "Sb", "Sb", "Sb", "Sb", "Sb", "Sb", "Sb", "Sb", "Sb", "Sb", "Sb", "Sb", "Sb", "Sb", "Sb", "Sb", "Sb", "Sb", "Sb", "Sb", "Sb", "Sb", "Sb", "Sb", "Sb", "Sb", "Sb", "Sb", "Sb", "Sb", "Sb", "Sb", "Sb", "Sb", "Sb", "Sb", "Sb", "Sb", "Sb", "Sb", "Sb", "Sb", "Sb", "Sb", "Sb"], "positions_angstrom": [[3.379, -9.745, 5.5], [0.002, -4.97, 5.5], [0.002, -0.196, 5.5], [3.379, -4.97, 5.5], [-6.75, -4.97, 5.5], [0.002, -9.745, 5.5], [-3.374, -9.745, 5.5], [-3.374, -4.97, 5.5], [-5.061, -5.93, 6.238], [-1.685, -10.705, 6.238], [-1.685, -5.93, 6.238], [1.691, -10.705, 6.238], [1.691, -5.93, 6.238], [-8.438, -5.93, 6.238], [-1.685, -1.156, 6.238], [-5.061, -10.705, 6.238], [-6.751, -3.533, 7.475], [-3.375, -8.307, 7.475], [-3.375, -3.533, 7.475], [0.001, -8.307, 7.475], [0.001, -3.533, 7.475], [-3.375, -13.082, 7.475], [3.378, -8.307, 7.475], [-6.751, -8.307, 7.475], [1.69, -11.919, 7.365], [-1.687, -7.144, 7.365], [-1.687, -2.37, 7.365], [1.69, -7.144, 7.365], [-8.439, -7.144, 7.365], [-1.687, -11.919, 7.365], [-5.063, -11.919, 7.365], [-5.063, -7.144, 7.365], [1.688, -10.743, 9.118], [-1.688, -5.968, 9.118], [-1.688, -1.194, 9.118], [1.688, -5.968, 9.118], [-8.44, -5.968, 9.118], [-1.688, -10.743, 9.118], [-5.064, -10.743, 9.118], [-5.064, -5.968, 9.118], [-6.752, -4.775, 9.118], [-3.376, -9.549, 9.118], [-3.376, -4.775, 9.118], [0.0, -9.549, 9.118], [0.0, -4.775, 9.118], [0.0, 0.0, 9.118], [3.376, -9.549, 9.118], [3.376, -4.775, 9.118], [-6.761, -3.544, 10.803], [-3.369, -8.338, 10.82], [-3.386, -3.599, 10.824], [0.013, -8.352, 10.85], [-0.012, -3.618, 10.902], [-3.359, -13.06, 10.827], [3.388, -8.318, 10.828], [-6.764, -8.327, 10.813], [-5.05, -2.438, 10.742], [-1.693, -7.154, 10.825], [-1.699, -2.431, 10.811], [1.689, -7.17, 10.801], [1.656, -2.407, 10.833], [-1.669, -11.891, 10.856], [5.08, -7.132, 10.857], [-5.064, -7.174, 10.799], [1.751, -10.918, 12.472], [-1.789, -6.022, 12.568], [-1.681, -1.246, 12.57], [1.725, -6.099, 12.593], [-8.479, -5.993, 12.592], [-1.608, -10.67, 12.579], [-5.017, -10.667, 12.598], [-5.129, -6.052, 12.548], [-6.789, -5.01, 12.14], [-3.299, -9.486, 12.522], [-3.468, -4.812, 12.479], [0.148, -9.586, 12.518], [-0.006, -4.943, 12.543], [-0.013, -0.217, 12.13], [3.379, -9.8, 12.166], [3.36, -4.989, 12.19], [-4.254, -15.004, 15.418], [-1.606, -12.172, 14.948], [-8.864, -13.499, 14.429], [-3.25, -18.924, 14.946], [-0.156, -16.326, 15.225], [-7.399, -18.002, 14.636], [1.052, -20.596, 15.372], [3.88, -17.535, 14.513], [-1.823, -14.658, 16.918], [-9.323, -15.93, 16.123], [-6.124, -13.453, 16.893], [-0.832, -18.694, 16.698], [2.402, -15.645, 16.351], [-5.191, -17.465, 16.485], [3.556, -19.824, 16.489], [-3.866, -21.519, 16.097], [-6.676, -15.822, 19.018], [-3.722, -12.838, 19.018], [-0.768, -9.853, 19.018], [-5.41, -19.999, 19.018], [-2.456, -17.015, 19.018], [0.498, -14.031, 19.018], [-1.19, -21.193, 19.018], [1.764, -18.209, 19.018], [-4.285, -15.225, 20.529], [-1.331, -12.241, 20.529], [-8.505, -14.031, 20.529], [-3.019, -19.402, 20.529], [-0.065, -16.418, 20.529], [-7.239, -18.209, 20.529], [1.201, -20.596, 20.529], [4.156, -17.612, 20.529], [-1.893, -14.628, 22.8], [-9.068, -16.418, 22.8], [-6.114, -13.434, 22.8], [-0.627, -18.806, 22.8], [2.327, -15.822, 22.8], [-4.847, -17.612, 22.8], [3.593, -19.999, 22.8], [-3.581, -21.79, 22.8], [-6.676, -15.822, 24.31], [-3.722, -12.838, 24.31], [-0.768, -9.853, 24.31], [-5.41, -19.999, 24.31], [-2.456, -17.015, 24.31], [0.498, -14.031, 24.31], [-1.19, -21.193, 24.31], [1.764, -18.209, 24.31]]}, "structure_relaxed_by_DFT": {"cell_angstrom": [[-10.128, -4.775, 0.0], [6.752, -9.549, 0.0], [0.0, 0.0, 29.81]], "elements": ["As", "As", "As", "As", "As", "As", "As", "As", "B", "B", "B", "B", "B", "B", "B", "B", "As", "As", "As", "As", "As", "As", "As", "As", "B", "B", "B", "B", "B", "B", "B", "B", "As", "As", "As", "As", "As", "As", "As", "As", "B", "B", "B", "B", "B", "B", "B", "B", "As", "As", "As", "As", "As", "As", "As", "As", "B", "B", "B", "B", "B", "B", "B", "B", "As", "As", "As", "As", "As", "As", "As", "As", "B", "B", "B", "B", "B", "B", "B", "B", "Sb", "Sb", "Sb", "Sb", "Sb", "Sb", "Sb", "Sb", "Sb", "Sb", "Sb", "Sb", "Sb", "Sb", "Sb", "Sb", "Sb", "Sb", "Sb", "Sb", "Sb", "Sb", "Sb", "Sb", "Sb", "Sb", "Sb", "Sb", "Sb", "Sb", "Sb", "Sb", "Sb", "Sb", "Sb", "Sb", "Sb", "Sb", "Sb", "Sb", "Sb", "Sb", "Sb", "Sb", "Sb", "Sb", "Sb", "Sb"], "positions_angstrom": [[3.379, -9.745, 5.5], [0.002, -4.97, 5.5], [0.002, -0.196, 5.5], [3.379, -4.97, 5.5], [-6.75, -4.97, 5.5], [0.002, -9.745, 5.5], [-3.374, -9.745, 5.5], [-3.374, -4.97, 5.5], [-5.061, -5.93, 6.238], [-1.685, -10.705, 6.238], [-1.685, -5.93, 6.238], [1.691, -10.705, 6.238], [1.691, -5.93, 6.238], [-8.438, -5.93, 6.238], [-1.685, -1.156, 6.238], [-5.061, -10.705, 6.238], [-6.751, -3.533, 7.475], [-3.375, -8.307, 7.475], [-3.375, -3.533, 7.475], [0.001, -8.307, 7.475], [0.001, -3.533, 7.475], [-3.375, -13.082, 7.475], [3.378, -8.307, 7.475], [-6.751, -8.307, 7.475], [1.69, -11.919, 7.365], [-1.687, -7.144, 7.365], [-1.687, -2.37, 7.365], [1.69, -7.144, 7.365], [-8.439, -7.144, 7.365], [-1.687, -11.919, 7.365], [-5.063, -11.919, 7.365], [-5.063, -7.144, 7.365], [1.688, -10.743, 9.118], [-1.688, -5.968, 9.118], [-1.688, -1.194, 9.118], [1.688, -5.968, 9.118], [-8.44, -5.968, 9.118], [-1.688, -10.743, 9.118], [-5.064, -10.743, 9.118], [-5.064, -5.968, 9.118], [-6.752, -4.775, 9.118], [-3.376, -9.549, 9.118], [-3.376, -4.775, 9.118], [0.0, -9.549, 9.118], [0.0, -4.775, 9.118], [0.0, 0.0, 9.118], [3.376, -9.549, 9.118], [3.376, -4.775, 9.118], [-6.769, -3.55, 10.799], [-3.364, -8.342, 10.812], [-3.392, -3.609, 10.81], [0.016, -8.358, 10.842], [-0.022, -3.626, 10.882], [-3.367, -13.072, 10.826], [3.387, -8.324, 10.82], [-6.761, -8.332, 10.803], [-5.057, -2.448, 10.727], [-1.687, -7.154, 10.815], [-1.709, -2.438, 10.777], [1.696, -7.173, 10.791], [1.654, -2.422, 10.813], [-1.681, -11.894, 10.85], [5.075, -7.139, 10.834], [-5.064, -7.175, 10.792], [1.729, -10.914, 12.448], [-1.784, -6.015, 12.554], [-1.706, -1.31, 12.56], [1.722, -6.103, 12.588], [-8.489, -6.032, 12.581], [-1.614, -10.661, 12.555], [-5.001, -10.694, 12.591], [-5.11, -6.054, 12.55], [-6.794, -5.038, 12.122], [-3.297, -9.481, 12.515], [-3.459, -4.794, 12.484], [0.137, -9.586, 12.498], [0.001, -4.942, 12.527], [-0.033, -0.257, 12.12], [3.383, -9.842, 12.121], [3.375, -5.017, 12.169], [-4.196, -14.89, 15.446], [-1.633, -12.213, 14.919], [-8.941, -13.556, 14.447], [-3.222, -18.963, 14.945], [-0.161, -16.309, 15.3], [-7.32, -17.999, 14.627], [1.027, -20.624, 15.407], [3.839, -17.547, 14.498], [-1.792, -14.611, 16.989], [-9.36, -15.966, 16.112], [-6.256, -13.5, 16.84], [-0.817, -18.717, 16.715], [2.424, -15.642, 16.337], [-5.101, -17.41, 16.452], [3.559, -19.841, 16.471], [-3.937, -21.562, 16.084], [-6.659, -15.827, 19.003], [-3.705, -12.843, 19.003], [-0.751, -9.859, 19.003], [-5.393, -20.005, 19.003], [-2.439, -17.021, 19.003], [0.515, -14.037, 19.003], [-1.173, -21.199, 19.003], [1.781, -18.214, 19.003], [-4.268, -15.23, 20.514], [-1.313, -12.246, 20.514], [-8.488, -14.037, 20.514], [-3.002, -19.408, 20.514], [-0.047, -16.424, 20.514], [-7.222, -18.214, 20.514], [1.219, -20.602, 20.514], [4.173, -17.618, 20.514], [-1.876, -14.634, 22.785], [-9.05, -16.424, 22.785], [-6.096, -13.44, 22.785], [-0.61, -18.811, 22.785], [2.344, -15.827, 22.785], [-4.83, -17.618, 22.785], [3.61, -20.005, 22.785], [-3.564, -21.795, 22.785], [-6.659, -15.827, 24.295], [-3.705, -12.843, 24.295], [-0.751, -9.859, 24.295], [-5.393, -20.005, 24.295], [-2.439, -17.021, 24.295], [0.515, -14.037, 24.295], [-1.173, -21.199, 24.295], [1.781, -18.214, 24.295]]}, "run_times": ["search of a film's placings with PET-MAD (128 atoms): 93 s on 16 vCPUs (AMD EPYC).", "r²SCAN+rVV10 relaxation of a slab, 5 runs (48 to 128 atoms): 57 to 729 s each on 16 vCPUs (Intel Xeon).", "r²SCAN+rVV10 levels of a slab (128 atoms): 219 s on 16 vCPUs (Intel Xeon)."]}